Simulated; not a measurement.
{"formula": "AlN", "space_group": "F-43m", "property": "point defect", "of": {"defect": "C on N's site"}, "method": {"name": "HSE06 supercell at one k-point, with the atoms held where r²SCAN left them after a search in PBEsol, and corrected for its size, with a higher spin's energy counted from its closed shell's by a second code", "program": "VASP 6.6.1, with our DFT code for the band gap and the permittivities, our DFT code for the energy of a higher spin against its closed shell, and pydefect 0.10.1 for the correction", "known_error": "Only two deep acceptors' levels were checked, which were 0.06 and 0.13 eV deeper than measured. None of those checks against measurement had a state whose energy was counted from its closed shell's by a second code, as one is here."}, "notes": ["The remaining notes are on the crystal's structure and ground state.", "The gap in r²SCAN is typically 20 to 30% too narrow, by our tests."], "caution": "Some of these results are doubtful; see the notes after them.", "values": {"host_band_gap_eV": 4.55, "stable_charges": [3, 1, 0, -1], "transition_levels": [{"charges": "+3/+1", "above_valence_band_eV": 0.16, "below_conduction_band_eV": 4.39}, {"charges": "+1/0", "above_valence_band_eV": 0.89, "below_conduction_band_eV": 3.67}, {"charges": "0/-1", "above_valence_band_eV": 1.87, "below_conduction_band_eV": 2.69}]}, "structure": {"cell": {"a": 4.37}, "sites": [["Al", "4a", 0, 0, 0], ["N", "4c", 0.25, 0.25, 0.25]], "relaxed_in": "r²SCAN", "starting_structure": "a calculated one from the Materials Cloud three-dimensional crystals database, as copied in the data set Massive Atomic Diversity"}, "ground_state": {"method": "r²SCAN", "program": "our DFT code", "energy_above_hull_meV_per_atom": 24, "magnetic_order": "none"}, "notes_on_the_results": {"notes": ["Charges from +3 to −1 were calculated, in a supercell of 72 atoms whose images lie 9.8 Å apart. There, at one mean-value k-point, away from Γ, VASP relaxed 15 defect structures with PBEsol, and then, with r²SCAN, the best at each charge that the defect held. A relaxation stops, often at its first step in the second functional, once it is predicted to gain under 4 meV more in the first or 8 meV in the second, and that gain is counted. One that runs out of steps may have up to 50 meV left. The size correction (after Kumagai and Oba) uses a static permittivity of 8.0.", "VASP then ran HSE06 on five of the defect's structures and on the perfect cell, with the atoms held. Those are the states that were stable in r²SCAN or might become so, and the hybrid hasn't tested any other charge. The valence-band top is the perfect cell's highest level, moved by r²SCAN's step from its k-point to the true top, and the gap of 4.6 eV is HSE06's by our DFT code.", "As the Fermi level rises through the gap, the defect's charge goes from +3 to +1, then 0, then −1. (+3/+1) lies 0.16 eV above the valence-band top and 4.39 eV below the conduction-band bottom. It takes more than one electron at once (negative U), and there the charge +2 lies 0.23 eV higher. (+1/0) lies 0.89 eV above the valence-band top and 3.67 eV below the conduction-band bottom. (0/−1) lies 1.87 eV above the valence-band top and 2.69 eV below the conduction-band bottom.", "At a charge of −1, it has 4 Al at 1.90 Å, where N had 4 Al at 1.89 Å. At a charge of 0, with one unpaired electron and 54% of the atoms' spin on one C, it has 4 Al at 1.93 to 1.99 Å, where N had 4 Al at 1.89 Å. At a charge of +1, with two unpaired electrons and 56% of the atoms' spin on one C, it has 4 Al at 1.99 to 2.08 Å, where N had 4 Al at 1.89 Å. At a charge of +3, with two unpaired electrons and 43% of the atoms' spin on one C, it has 1 N at 1.41 Å and 1 Al at 1.99 Å, where N had 4 Al at 1.89 Å (of which 3 Al are now 2.12 to 3.24 Å away), and lies 1.0 Å off the site, and one N atom has moved 0.7 Å towards the defect's site.", "Where a closed shell's last filled and first empty orbitals lay close in energy and were at least partly localised, our DFT code relaxed it in r²SCAN both without spin and as a triplet. For the charge of +3, where they lay 0.51 eV apart, the triplet was then relaxed in VASP too, and there it lies 0.48 eV lower than the closed shell, and so takes its place. Our DFT code then ran HSE06 on both spins, each held at its own structure in r²SCAN. The higher spin's energy is VASP's for the closed shell plus our DFT code's difference, and its atoms' spins are our DFT code's, by Hirshfeld's partition. In HSE06 the triplet at +3 is 0.43 eV lower than the closed shell, and takes its place. No state with opposed spins and no net moment was sought.", "That near the valence-band top, and at so high a charge, (+3/+1) may not lie in the gap at all, given the error of the correction for the cell's size.", "Each charge's spin was chosen in PBEsol, unless a triplet was run as above, and at a k-point that splits degenerate levels, so a higher one may be the true one. Only the nearest neighbours are listed, so longer bonds may be left out.", "HSE06 often makes so wide a gap too narrow, by a few tenths of an eV or, in the widest, by over 2 eV, so levels may lie further from one edge or both than is given, and one just inside the true gap may be missed.", "The remaining notes are on the crystal's structure and ground state.", "The crystal lies 24 meV per atom above another structure of this formula, a measured one (COD 9008860) in space group P6_3mc."]}, "run_times": {"this_property": ["Our DFT code, r²SCAN single point (2 atoms, 432 k-points): 3 s on 4 vCPUs (Intel Xeon).", "Our DFT code, HSE06 single point with band energies (2 atoms, 6×6×6 k-mesh, bands at 1 k-point): 2 s on 16 vCPUs (Intel Xeon).", "Our DFT code, r²SCAN single point with band energies (2 atoms, 10×10×10 k-mesh, bands at 4 k-points): 6 s on 4 vCPUs (Intel Xeon).", "Our DFT code, r²SCAN DFPT Γ-point phonons, permittivity and Born charges with their ground state (2 atoms, 432 k-points, further k-points of its own for the field's response): 6 s on 4 vCPUs (Intel Xeon).", "pydefect, finite-size charge corrections, 24 runs: 2 to 3 s each on 4 vCPUs, summing to 59 s.", "Our DFT code, r²SCAN relaxation of a supercell's atoms, to compare its spins, 2 runs (72 atoms, 1 k-point): 28 s (2 steps) and 5.4 min (spin-polarised, 5 steps) on 4 vCPUs (Intel Xeon).", "Our DFT code, HSE06 single point of a supercell, to compare its spins, 2 runs (72 atoms, 1 k-point): 39 s and 85 s (spin-polarised) on 4 vCPUs (Intel Xeon).", "Its runs, timed or not, include those on the perfect crystal, and the semilocal search for the defect's structures."]}}